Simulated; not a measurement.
{"material": "amorphous Ta₅₆Zr₄₄ oxide", "family": "optical oxide films and glasses", "design": {"base": "Ta", "second": "Zr", "second_percent": 44, "third": null, "third_percent": 0, "fourth": null, "fourth_percent": 0}, "nominal_atomic_percent": {"O": 69.51, "Ta": 17.07, "Zr": 13.41}, "method": "The learned potential PET-MAD-S 1.6 cooled 6 melts of about 100 atoms (starting temperature 4000 to 4500 K) at 89 to 99 K/ps, with its pressure corrected to DFT's, to 45% of their starting temperature, and then to 300 K in a few ps. r²SCAN+rVV10 then relaxed each glass's atoms and volume at 0 K. Springs kept the hot anions from pairing. So fast a quench leaves more disorder than a real glass has, and the composition may really crystallise or unmix. VASP then calculated the cells in r²SCAN+rVV10 at one k-point, without spin. A cell counts as relaxed if no force is over 0.15 eV/Å. A learned potential proposes how the ions follow a strain or a field, and directions in which it slides are pinned. That can leave one cell's modulus a fifth too high. The moduli are Voigt's averages, an upper bound. Neighbours are counted within 1.32 times the cation's usual distance to its three nearest anions, and their means are over the cations. The mean bond length averages each kind of bond's median. The formation energy is from the elements' crystals and molecules, whose runs had their own cutoff and k-meshes, with no correction. The electrons' responses are plain r²SCAN's. The spectrum is of independent electrons on a finer mesh, with the empty bands raised by HSE06's shift. Tauc's line is fitted where α is 30,000 to 200,000 per cm, and no gap is given where it ends well below the cells' lowest transitions. The index is at 633 nm, from ε∞ in a finite field, with that spectrum's dispersion.", "check_against_measurements": {"summary": "Against measurements on dense films and bulk glasses of oxides and oxynitrides, this method's mean error, and its root-mean-square error in a change, were: density 1% low and 5% (45 cases); Young's modulus 18% low and 21% (29 cases); index 1% high and 3% (34 cases); dielectric constant κ 3% low and 37% (76 cases); Tauc gap 13% low and 23% (31 cases, and 1 with no value). Over amorphous materials of all sorts, they were 1% high and 2% for 50 bond lengths, and 1% high and 13% for 53 coordination numbers. No formation energy or thermal conductivity was compared.", "properties": {"density": {"bar": "met", "least_change_taken_as_resolved": "12%"}, "Young's modulus": {"bar": "missed, with an error in a change of 21% (23% among films), against a bar of 11% and 64% for predicting no change", "least_change_taken_as_resolved": "26%"}, "refractive index": {"bar": "missed, with an error in a change of 4.1% among films, against a bar of 3.5% and 19% for predicting no change", "least_change_taken_as_resolved": "7%"}, "dielectric constant κ": {"bar": "missed, with an error in a change of 37% (45% among films), against a bar of 15% and 90% for predicting no change", "least_change_taken_as_resolved": "57%"}, "Tauc gap": {"bar": "missed, with an error in a change of 23%, against a bar of 9% and 39% for predicting no change", "least_change_taken_as_resolved": "26%"}, "mean bond length": {"bar": "missed, with an error in a change of 2.7% among films, against a bar of 2% and 22% for predicting no change", "least_change_taken_as_resolved": "4%"}, "mean coordination number": {"bar": "missed, with an error in a change of 13% (15% among films), against a bar of 10% and 69% for predicting no change", "least_change_taken_as_resolved": "17%"}}}, "known_limit": "In the comparison with measurements, five of nine films with much La or Zr had a calculated κ of 1.6 to 1.8 times the measured one, though two of LaLuO₃ had a third too little. So a rise in κ that comes from adding either may not be real.", "density_g_per_cm3": {"mean": 7.058, "standard_error": 0.049, "cells": 6}, "youngs_modulus_gpa": {"mean": 113.33, "standard_error": 5.448, "cells": 6}, "refractive_index": {"mean": 2.189, "standard_error": 0.004, "cells": 4}, "static_dielectric_constant": {"mean": 21.644, "standard_error": 0.583, "cells": 4}, "tauc_gap_ev": {"mean": 4.696, "standard_error": 0.048, "cells": 4}, "mean_coordination": {"mean": 6.169, "standard_error": 0.044, "cells": 6}, "mean_bond_length_angstrom": {"mean": 2.052, "standard_error": 0.003, "cells": 6}, "formation_energy_ev_per_atom": {"mean": -3.29, "standard_error": 0.007, "cells": 6}, "reuss_lower_bound_on_youngs_modulus_gpa": 92.066, "neighbours": {"O": {"Ta": {"number": 1.444, "median_distance_angstrom": 1.981}, "Zr": {"number": 1.264, "median_distance_angstrom": 2.134}}, "Ta": {"O": {"number": 5.902, "median_distance_angstrom": 1.981}}, "Zr": {"O": {"number": 6.506, "median_distance_angstrom": 2.134}}}, "spectrum": {"note": "Near and below the gap it includes the defect states that so fast a quench leaves.", "photon_energy_ev": [3.7, 4.2, 4.7, 5.2, 5.7, 6.2, 6.7, 7.2, 7.7], "epsilon_2": [0.0, 0.0, 0.036, 0.57, 2.13, 4.157, 5.657, 6.104, 5.88]}, "notes_on_the_results": {"remarks": ["HSE06's highest filled and lowest empty levels at Γ, which may be a defect's, lie 4.80, 4.65, 4.42, 4.75 eV apart in the cells. It puts the six levels on each side of the gap 1.07 eV further apart, on average, than r²SCAN does.", "Tauc's line is fitted to the cells' mean r²SCAN spectrum of independent electrons, raised by that much, where α is 30,000 to 200,000 cm⁻¹. α first reaches 10,000 cm⁻¹ at 4.90 eV and 100,000 cm⁻¹ at 5.40 eV.", "The cells' own indices are 2.193, 2.196, 2.178, 2.190, and those cells' mean density is 7.120 g/cm³."]}, "run_times": ["melt and quench on the learned potential PET-MAD-S 1.6 (with VASP's single points, to correct its pressure), 2 runs (102 atoms): 3,907 to 4,994 s each on 4 vCPUs (AMD EPYC, Intel Xeon).", "r²SCAN+rVV10 relaxation in VASP, 6 runs (98 to 102 atoms): 321 to 2,606 s each on 16 vCPUs (AMD EPYC, Intel Xeon).", "r²SCAN response to a field in VASP, 4 runs (98 to 102 atoms): 997 to 2,862 s each on 16 vCPUs (AMD EPYC, Intel Xeon).", "r²SCAN+rVV10 force constants in VASP, 4 runs (98 to 102 atoms): 466 to 804 s each on 16 vCPUs (AMD EPYC).", "r²SCAN+rVV10 elastic constants in VASP, 6 runs (98 to 102 atoms): 708 to 1,314 s each on 16 vCPUs (AMD EPYC, Intel Xeon).", "HSE06 levels in VASP, 4 runs (98 to 102 atoms): 183 to 381 s each on 16 vCPUs (AMD EPYC, Intel Xeon).", "r²SCAN optical spectrum in VASP, 4 runs (98 to 102 atoms): 472 to 1,409 s each on 16 vCPUs (AMD EPYC, Intel Xeon).", "melt and quench on the learned potential PET-MAD-S 1.6, 4 runs (98 to 102 atoms): 4,471 to 7,698 s each on 4 vCPUs (AMD EPYC, Intel Xeon)."]}